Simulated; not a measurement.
{"formula": "Li2CaNiH8", "space_group": "P-3m1", "property": "relaxed structure and formation energy", "method": {"name": "r²SCAN", "program": "dft", "known_error": "On compounds other than oxides and halides in our tests, it missed measured formation enthalpies by 0.06 eV per atom and volumes by 1.6% on average. Its competing phases and elements may have used any of our builds. Put on one zero, their energies agreed within 0.13 meV per atom in nine of ten, but about one magnetic run in fifty ended in another state."}, "notes": ["A learned potential took the relaxation's first steps, and DFT finished it. No distortion of lower symmetry was looked for, except any that an order of spins or orbitals brings, so the crystal may be unstable against one.", "The hull is built from a list of measured and predicted phases of these elements, in the same method. Most of those were relaxed by a learned potential and then loosely by DFT, which in a few left the potential's cell as it was.", "In our tests the cohesive energies of 22 transition metals missed by 0.4 eV per atom on average, and a compound carries its elements' errors in proportion.", "The formation energy leaves out zero-point energy, which matters with so much hydrogen.", "A label such as H1 counts that element's sites, in the structure's order.", "Our list of phases has no other structure of this formula, so none was compared."], "caution": "Some of these results are doubtful; see the notes after them.", "structure": {"cell": {"a": 4.299, "c": 6.319}, "sites": [["Li", "2d", "1/3", "2/3", 0.366], ["Ca", "1a", 0, 0, 0], ["Ni", "1b", 0, 0, 0.5], ["H", "2d", "1/3", "2/3", 0.0778], ["H", "6i", 0.1605, 0.8395, 0.6379]], "relaxed_in": "r²SCAN", "before_relaxation": {"source": "a calculated one from the Alexandria database", "space_group": "P-3m1", "cell": {"a": 4.304, "c": 6.304}, "sites": [["Li", "2d", "1/3", "2/3", 0.3659], ["Ca", "1a", 0, 0, 0], ["Ni", "1b", 0, 0, 0.5], ["H", "2d", "1/3", "2/3", 0.0744], ["H", "6i", 0.1627, 0.8373, 0.6405]]}}, "values": {"formation_energy_eV_per_atom": -0.335, "energy_above_hull_meV_per_atom": 50, "cohesive_energy_eV_per_atom": 2.72, "band_gap_eV": 0.13, "gap_is_direct": false, "least_direct_gap_eV": 2.15, "density_g_per_cm3": 1.98, "volume_Å3_per_atom": 8.43, "magnetic_order": "none", "dimensions_of_bonding": 3, "is_polar": false, "nearest_neighbours_Å": {"Ni–H": 1.48, "Li–H": 1.82, "Ca–H": 2.53}, "neighbours": {"Li": "10 H (1 at 1.82 and 9 at 2.15 Å)", "Ca": "12 H (6 at 2.53 and 6 at 2.58 Å) [distorted CaH₁₂ icosahedron]", "Ni": "6 H at 1.48 Å [NiH₆ octahedron]", "H1": "1 Li at 1.82 Å and 3 Ca at 2.53 Å", "H2": "1 Ni at 1.48 Å, 3 Li at 2.15 Å and 1 Ca at 2.58 Å"}, "shortest_distances_of_other_pairs_Å": {"Li–Ni": 2.62, "Li–Li": 3.01, "Ca–Ni": 3.16, "Li–Ca": 3.39}, "lowest_mixture_of_other_formulas": [{"formula": "Ca2NiH6", "space_group": "I4/mmm", "share_of_atoms": 0.375, "formation_energy_eV_per_atom": -0.55, "structure_is_by_analogy": true}, {"formula": "Li2NiH4", "space_group": "I4/mmm", "share_of_atoms": 0.292, "formation_energy_eV_per_atom": -0.343, "structure_is_from": "Alexandria"}, {"formula": "LiH", "space_group": "Fm-3m", "share_of_atoms": 0.167, "formation_energy_eV_per_atom": -0.468, "structure_is_from": "the Materials Project"}, {"formula": "H2", "share_of_atoms": 0.167}], "energy_above_that_mixture_meV_per_atom": 50}, "notes_on_the_results": {"notes": ["With a gap as narrow as this crystal's, r²SCAN can put the wrong valley lowest, as it does in Ge.", "Through its 10 H, Li shares faces with 3 Li, 3 Ca and 3 Ni, and corners with 6 Li and 3 Ca. Through its 12 H, Ca shares faces with 6 Li and 2 Ni, edges with 6 Ca, and corners with 6 Li. Through its 6 H, Ni shares faces with 6 Li and 2 Ca.", "The formation energy is relative to bcc Li, fcc Ca, ferromagnetic fcc Ni and H₂ molecules.", "No moments survive from a start with parallel spins.", "The band gap is indirect, from Γ to M. The least direct gap lies at a point near k = (0.4, 0, 0.03). Here k is in the reciprocal axes of the conventional cell.", "In r²SCAN, a gap as narrow as this crystal's is often half the real one, or less."]}, "run_times": {"relaxation_and_ground_state": ["The learned potential PET-OMat, first guess at the structure, which DFT may not use (12 atoms): 13 s on 4 vCPUs (AMD EPYC).", "r²SCAN single point, 5 runs (12 atoms): from 4 s (144 k-points, light settings) to 7 s (576 k-points) on 4 vCPUs (Intel Xeon), summing to 28 s.", "r²SCAN relaxation (12 atoms, 240 k-points, 7 steps): 10 s on 4 vCPUs (Intel Xeon).", "r²SCAN single point with band energies, 3 runs (12 atoms, 245 k-points): from 6 s (bands at 33 k-points) to 9 s (bands at 161 k-points) on 4 vCPUs (Intel Xeon), summing to 22 s.", "Together these used 4.9 vCPU-minutes."]}}